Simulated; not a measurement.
{"formula": "Rb2Na2CeS4", "space_group": "C2/m", "property": "refractive index and optical absorption", "method": {"name": "r²SCAN+rVV10 by independent particles, moved to HSE06's gap, without excitons, local fields, phonons or spin–orbit coupling", "program": "dft", "known_error": "In our tests on 54 crystals with direct gaps over 1.2 eV, it missed the refractive index measured below the gap by 3% on average, while Abbe numbers were about a quarter too high, and absorption near the edge was often only half the measured."}, "notes": ["r²SCAN+rVV10 misplaces the f levels of Ce, so the transitions from or to them are unreliable.", "The onsets share the error of HSE06's gap. In our three tests on gaps that end in an empty f level, HSE06 without spin–orbit coupling lay 0 to 1.1 eV above the measured optical gap.", "Coordinates of k are in the reciprocal axes of the conventional cell.", "The remaining notes are on the crystal's structure and ground state.", "r²SCAN leaves the 4f electron of trivalent Ce at the Fermi level, which can make an insulator a metal. A partly filled 4f shell has several states in r²SCAN, and a calculation can end in one that is up to 0.1 eV per atom above the lowest.", "The gap in r²SCAN+rVV10 is typically 20 to 30% too narrow, by our tests."], "caution": "Some of these results are doubtful; see the notes after them.", "structure": {"cell": {"a": 15.734, "b": 4.289, "c": 7.794, "beta": 111.44}, "sites": [["Rb", "4i", 0.1371, 0, 0.555], ["Na", "4i", 0.32, 0, 0.0244], ["Ce", "2a", 0, 0, 0], ["S", "4i", 0.187, 0, 0.1767], ["S", "4i", 0.4951, 0, 0.229]], "relaxed_in": "r²SCAN+rVV10", "starting_structure": "a calculated one from the Alexandria database"}, "values": {"refractive_index_at_long_wavelengths": 2.12, "electronic_permittivity": 4.5, "refractive_index_at_589_nm": 2.36, "refractive_index_at_589_nm_by_polarisation": {"at 7° from c": 2.19, "nearly perpendicular to the bc plane": 2.4, "along b": 2.5}, "birefringence_at_long_wavelengths": 0.156, "birefringence_at_589_nm": 0.317, "abbe_number": null, "onset_of_direct_absorption_at_1_per_μm_eV": 2.41, "onset_above_band_gap_eV": 0.26, "onset_of_direct_absorption_at_10_per_μm_eV": 2.6, "direct_absorption_at_589_nm_per_μm": 0, "efficiency_of_an_ideal_solar_cell_0.5_μm_thick_by_direct_absorption_percent": 12.7}, "ground_state": {"method": "r²SCAN+rVV10", "program": "dft", "energy_above_hull_meV_per_atom": 61, "magnetic_order": "none"}, "notes_on_the_results": {"notes": ["Every transition is moved up by 1.01 eV, which makes the least direct gap 2.31 eV, as in HSE06. The band gap in HSE06 is 2.14 eV, and without phonons nothing is absorbed between the two.", "The transition across r²SCAN+rVV10's least direct gap, at the zone-boundary point k = (1, 0, 0), is forbidden or nearly so: its Kane energy 2|p|²/m is under 0.01 eV. The first transition at that point whose mean Kane energy is 1 eV or more lies 2.58 eV higher.", "Some polarisation reaches 1 per μm at 2.39 eV, and at 2.54 eV all of them do, a spread of 0.15 eV. The first polarisation lies along b and the last along c, 90° apart.", "Up to 9 eV, the mean ε₂, smoothed by 0.1 eV, has 5 peaks, of which the lowest in energy and the most prominent are 3.9 at 2.9 eV, 3.2 at 4.2 eV, 4.4 at 5.8 eV and 5.2 at 7.2 eV.", "The mean index rises by 0.4029 from 656 to 486 nm, for an Abbe number of 3.4, which doesn't count, since the crystal absorbs at or near those wavelengths.", "Sunlight (AM1.5G) offers 11.7 mA/cm² above the band gap of 2.14 eV, of which a film 500 nm thick on a mirror, with no reflection at its front, absorbs 7.5 by direct transitions. With only the radiative loss of a perfect absorber with that gap, a film's efficiency would be 12.7%.", "Spin–orbit coupling, which is left out, narrows the least direct gap by 0.09 eV, and may move the onsets by as much.", "The remaining notes are on the crystal's structure and ground state.", "Its Ce comes out tetravalent, with no moment, which is doubtful in a compound without N, O, F or Cl: in our tests Ce was trivalent in all 30 such compounds that had a gap and a measured structure, though most of their formulas ask for that. So the real crystal, if it exists, may have moments on Ce, and then a narrower gap or none, whatever the method's usual error."]}, "run_times": {"this_property": ["HSE06 single point with band energies (9 atoms, 80 k-points, bands at 6 k-points): 6.2 min on 16 vCPUs (Intel Xeon).", "r²SCAN+rVV10 single point with independent-particle optics (9 atoms, 80 k-points, 93 bands, k·p interpolation between the k-points): 50 s on 4 vCPUs (Intel Xeon).", "r²SCAN+rVV10 single point with independent-particle optics (9 atoms, 80 k-points, 1 k-point for the optics, 27 empty bands): 39 s on 4 vCPUs (Intel Xeon).", "Together these used 1.8 vCPU-hours."]}}